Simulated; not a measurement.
{"formula": "Zr3S", "space_group": "Cmcm", "property": "orbital make-up of the electronic states", "method": {"name": "r²SCAN, with Löwdin's projections of the states", "program": "our DFT code", "known_error": "In our tests on 61 crystals, our DFT code and VASP agreed within 0.05 eV on a centre and 1 point on a share nine times in ten, but another choice of orbitals often changes a share by 10 to 60% of itself, and typically moves a centre by 0.1 eV, or by 0.3 for an early metal's d and 0.7 for a metal's p."}, "notes": ["Our DFT code projects the states on free atoms' orbitals, made orthogonal by Löwdin's method, and our own script averages over energy, so counts and shares are approximate.", "A shell's centre is the mean energy of the middle 80% of its filled states, over all its element's atoms, and its marks are the means around their 10% and 90% points. Its count includes its share of the bonds, so a formally empty shell has one too.", "Energies are from the Fermi level, and states are counted down to −17 eV. A shell may have gaps between its marks, so its centre is a mean and needn't be a level. Weight in a distant band can pull a mark far out, and the centre too.", "Densities of states are of both spins, and are converged to about 5%, except beside narrow peaks and in dips. Those at the Fermi level are averaged over about 0.1 eV, so beside a steep edge they take in its tail.", "The rest of the states lies in shells that aren't named, such as most elements' outer s, or in no orbital, as between the atoms. Most metals' empty p shells aren't projected on, so their neighbours' counts and shares take in part of that weight."], "caution": "The crystal's structure or ground state is in some doubt; see the notes after the results.", "values": {"filled_shells": {"Zr 4d": {"electrons_per_atom": 3.2, "centre_eV": -1.78, "lower_mark_eV": -5.6, "upper_mark_eV": -0.4}, "S 3p": {"electrons_per_atom": 4.4, "centre_eV": -6.01, "lower_mark_eV": -6.8, "upper_mark_eV": -4.3}}, "states_at_the_fermi_level_per_eV_per_atom": 0.5, "mean_states_per_eV_per_atom_in_ranges_from_the_fermi_level": {"−1.5 to 0 eV": 0.91, "−0.3 to 0 eV": 0.5, "0 to 0.3 eV": 0.63, "0 to 1.5 eV": 0.71}, "shares_at_the_fermi_level_percent": {"Zr 4d": 89, "S 3p": 2, "the rest": 10}, "states_at_the_fermi_level_per_eV_per_atom_of_its_element": {"Zr 4d": 0.59, "S 3p": 0.033}}, "structure": {"cell": {"a": 3.634, "b": 10.164, "c": 8.474}, "sites": [["Zr", "4c", 0, 0.057, 0.25], ["Zr", "8f", 0, 0.3603, 0.046], ["S", "4c", 0, 0.7702, 0.25]], "relaxed_in": "r²SCAN", "starting_structure": "a calculated one from the Alexandria database"}, "ground_state": {"method": "r²SCAN", "program": "our DFT code", "energy_above_hull_meV_per_atom": 28, "magnetic_order": "none"}, "notes_on_the_results": {"notes": ["Within 1.5 eV of the Fermi level the density of states, per eV and atom and averaged over about 0.1 eV, is highest (1.39) at −1.35 eV. It stays above half of that from −2.53 to −0.28 eV. Within 1.5 eV of the Fermi level it is lowest (0.45) at −0.05 eV.", "The remaining notes are on the crystal's structure and ground state.", "Learned potentials relaxed some other structures of this formula and put them higher, and DFT didn't calculate them, so one may still be lower."]}, "run_times": {"this_property": ["Our DFT code, r²SCAN single point with density of states (8 atoms, 500 k-points, 2,888-point k-mesh for the density of states): 20 s on 16 vCPUs (AMD EPYC)."]}}